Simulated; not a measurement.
{"property": "core-level binding energies and their shifts (XPS)", "surface": "bare monoclinic HfO₂(-111)", "species": "What this step leaves on the surface.", "step": "Dissociative adsorption, on bare monoclinic HfO₂(-111): Hf(NMe₂)₄ dissociates at its bond to NMe₂", "equation": "Hf(NMe₂)₄ → Hf(NMe₂)₃* + NMe₂*", "notation": "A star marks what is bound to the surface. NMe₂ is dimethylamido.", "molecules": ["Hf(NMe₂)₄, tetrakis(dimethylamido)hafnium (TDMAH)"], "structure_from": "r²SCAN+rVV10 in our DFT code relaxed it, after a search with a learned potential. In that functional the step's energy is -4.19 eV, where a negative one is downhill. That doesn't show that the step occurs, and the product may have lower forms.", "series": ["Core levels after a step on several surfaces: Hf(NMe₂)₄ dissociates at its bond to NMe₂, changing the surface", "Core levels after a step on bare monoclinic HfO₂(-111): M(NMe₂)₄ dissociates at its bond to NMe₂, changing the central atom M", "Core levels after a step on bare monoclinic HfO₂(-111): HfL₄ dissociates at its bond to L, changing the ligand L", "Core levels after a step on bare monoclinic HfO₂(-111): a precursor of Hf dissociates at its bond to NMe₂, changing the rest of the precursor", "Core levels after a step on bare monoclinic HfO₂(-111): Hf(NMe₂)₄ loses one NMe₂ after another, the first as it arrives from the gas, changing the number of ligands already lost"], "slab": "The slab was cut from the bulk crystal, with 3 trilayers, of which the lowest is held. Its back is bare and relaxed. Here its cell has 72 O, 37 Hf, 8 C, 4 N and 24 H in all, on 1.31 nm², which makes 0.76 of the added species per nm².", "definition": "A binding energy is the energy that takes one electron out of that atom's core shell, with the other electrons relaxed and the nuclei held, as in the main line of an X-ray photoelectron spectrum (XPS). It counts from the clean face's vacuum level, with the substrate's own lines held where they are on the clean face, as spectra are aligned in practice. A measured spectrum counts from the sample's Fermi level, and so lies several eV lower, so it's the distances between the lines here, the substrate's included, that compare with one. A shift is this line less the other, so that a positive one is a higher binding energy. Its initial-state part is the change in the depth of the shell's Kohn–Sham level without a hole, and its final-state part is the rest, which is negative where the hole is better screened. Satellites, multiplets and vibrations are left out.", "method": "Plane-wave PAW DFT in VASP 6.6.1, in r²SCAN, HSE06 and PBEsol, all on that one structure, with a cutoff of 450 eV, real-space projectors, Gaussian smearing of 0.05 eV, the Γ point, and the Coulomb kernel cut off across the vacuum. The PAW files are O, Hf_sv_GW, C, N_GW and H. Each energy is the difference of two self-consistent total energies, with and without the hole (ΔSCF). The hole is spherical and has no spin, and the rest of the core is frozen. The runs have no spin. The electron leaves the slab. Our own classical correction turns the thin slab, with a hole in every cell, into a thick solid with one hole. It treats the hole as a charge in a layered dielectric (after Komsa and Pasquarello, Phys. Rev. Lett. 110, 095505, 2013), whose permittivity is the slab's own answer to a field in r²SCAN. With a hole the bands' fillings are held, with few or no empty bands, so VASP's warnings of too few bands and of their order are expected. The energy is minimised until a step gains under 3 meV, or for at most 16 steps (twice, if those still gain over 30), in PBEsol from the ground state's orbitals, and then in each other functional from the last one's. That aims at the state which grows out of the ground state, though where the hole pulls an empty level down, electrons can drift into it. Charges are Bader's, from critic2, and count the hole's own. They're only a rough guide to a shift, since a hole makes its atom's basin swell, and the border between two atoms of one element moves easily. So a species' gain of Bader electrons overstates what the hole draws from the slab, most of all where its atom is bonded to the surface. A bond here is a distance within about 0.4 Å of the sum of two covalent radii.", "scale": "The calculation gives only differences, so each functional is made to match one measured line of each element, which no shift depends on: Hf 4f7/2 at 14.2 eV from the Fermi level in hafnium (as given by the X-Ray Data Booklet), with HSE06 made to match r²SCAN on HfCl4 gas instead; N 1s at 405.52 eV in NH3 gas (as given by Jana and Herbert, 2023); C 1s at 290.84 eV in CH4 gas (as given by Wang and Chong, 2025); O 1s at 539.9 eV in H2O gas (as given by Ozaki et al., 2016). ", "known_errors": "Our lab check was on OH, water and small molecules on oxides, half of them on TiO₂. r²SCAN missed 14 measured shifts between two lines of one element in one sample by 0.30 eV on average, or 11% of their mean size (HSE06 by 0.31 eV and PBEsol by 0.29 eV), and by 1.1 at most, and had the right sign in 14 of the 14 of 0.2 eV or more. It missed 4 distances between lines of unlike elements by 0.34 eV on average, or 0.16% (HSE06 by 0.26 eV and PBEsol by 0.53 eV), and by 0.5 at most. That met our own marks. It had no case like this one, with such a species on this sort of substrate, so these values' errors may be larger. A transition metal's own line in a compound is less sure: r²SCAN missed 6 measured shifts of Ti, Cr, Fe and Co between gases by 0.45 eV on average, or 18% (HSE06 by 0.30 eV). The scale of Hf is set in a metallic crystal, and carries over to other materials less well. On such scales r²SCAN's binding energies of gases were off from measurements by -0.1 to +0.1 eV for Sn, -1.2 to -0.3 eV for Ti, -1.1 to -0.3 eV for Cr, +0.3 to +0.4 eV for Fe and +0.2 to +0.9 eV for Co (at most 0.3%), and no other element was tested. A distance between such a line and another element's has that error too, and shifts between like compounds should be surer. On the molecules by which we chose the PAW files, r²SCAN's shifts differed on average from those of all-electron PySCF, whose whole core relaxes, by 0.04 eV for Hf (2%; 3 molecules; 0.25 eV in the final-state part alone), 0.04 eV for N (1%; 8 molecules; 0.02 eV in the final-state part alone), 0.05 eV for C (1%; 10 molecules; 0.03 eV in the final-state part alone) and 0.03 eV for O (2%; 8 molecules; 0.05 eV in the final-state part alone). In tests on a few insulators and semiconductors, a line moved by 0.03 eV on average and 0.16 at most with the holes twice as far apart, at the same coverage (21 holes, in PBEsol); by 0.03 eV on average and 0.10 at most with a thicker slab (9 holes, in PBEsol); by 0.01 eV on average and 0.08 at most with a finer k-mesh (15 holes, in PBEsol); by 0.03 eV on average and 0.13 at most with a cutoff of 600 eV and exact projectors (9 holes, in r²SCAN). Between our thin slabs of one compound, the distance of the substrate's own lines from each other varies by up to about 0.4 eV (0.7 in SrTiO₃). No shift of a surface species from a free molecule was checked against measurements, and such a one also has the error of the face's vacuum level. The lines are for this coverage, and include the field of the species in the other cells. In three PBEsol tests outside metals, a quarter of the coverage moved a line by 0.14 to 0.37 eV, or 14 to 27% of the species' change to the vacuum level. A line also depends on its structure: bonds 0.02 Å shorter moved one molecule's Hf 4f by 0.22 eV.", "doubts_on_the_structure": ["Each line's atom is described by its bonds in the structure that was used."], "substrate": {"about": "Its own lines are of a hole on one atom near the clean slab's middle, which is only 4 Å under its outermost atoms, moved by their initial-state shifts to the mean of that element's atoms there.", "binding_energy_eV": {"Hf 4f7/2": {"r²SCAN": 21.57, "HSE06": 21.54, "PBEsol": 21.24}, "O 1s": {"r²SCAN": 535.48, "HSE06": 535.48, "PBEsol": 535.65}}, "standard_deviation_of_those_atoms'_levels_in_r²SCAN_eV": {"Hf": 0.1, "O": 0.33}, "electronic_permittivity_in_the_slab's_middle_in_r²SCAN": 4.5, "change_of_the_vacuum_level_from_the_clean_face's_in_r²SCAN_eV": -0.75}, "lines": [{"line": "Hf 4f7/2", "atom": "Hf1", "which_is": "Hf in C6H18HfN3, bonded to 3 N, and to 3 O of the surface", "atoms_like_it_with_itself": 1, "bond_lengths_ang": {"N": [2.03, 2.19, 2.2], "surface O": [1.97, 2.28, 2.37]}, "height_over_the_clean_face's_outermost_heavy_atom_ang": 1.1, "binding_energy_eV": {"r²SCAN": 21.14, "HSE06": 21.12, "PBEsol": 20.83}, "shifts": [{"from": "the substrate's own line", "eV": {"r²SCAN": -0.43, "HSE06": -0.41, "PBEsol": -0.41}, "initial-state_part_in_r²SCAN_eV": -0.43, "final-state_part_in_r²SCAN_eV": 0.0}, {"from": "free Hf(NMe2)4's Hf bonded to 4 N", "eV": {"r²SCAN": 0.95, "HSE06": 0.94, "PBEsol": 0.91}, "initial-state_part_in_r²SCAN_eV": 1.87, "final-state_part_in_r²SCAN_eV": -0.92}], "in_r²SCAN": {"bader_charge_without_and_with_the_hole_e": [2.46, 2.51], "species'_gain_of_bader_electrons_with_the_hole": 0.4, "correction_for_the_hole's_images_already_included_eV": 2.62}}, {"line": "N 1s", "atom": "N2", "which_is": "N in C2H6N, bonded to 2 C, and to Hf of the surface", "atoms_like_it_with_itself": 1, "bond_lengths_ang": {"C": [1.45, 1.45], "surface Hf": [2.08]}, "height_over_the_clean_face's_outermost_heavy_atom_ang": 1.3, "binding_energy_eV": {"r²SCAN": 402.07, "HSE06": 402.07, "PBEsol": 402.3}, "shifts": [{"from": "free Hf(NMe2)4's N bonded to 2 C and Hf", "eV": {"r²SCAN": -0.89, "HSE06": -0.93, "PBEsol": -0.83}, "initial-state_part_in_r²SCAN_eV": 0.22, "final-state_part_in_r²SCAN_eV": -1.11}], "in_r²SCAN": {"bader_charge_without_and_with_the_hole_e": [-1.28, -1.2], "species'_gain_of_bader_electrons_with_the_hole": 0.29, "correction_for_the_hole's_images_already_included_eV": 2.57}}, {"line": "C 1s", "atom": "C3", "which_is": "C in C6H18HfN3, bonded to 3 H and N", "atoms_like_it_with_itself": 6, "bond_lengths_ang": {"H": [1.09, 1.1, 1.1], "N": [1.45]}, "height_over_the_clean_face's_outermost_heavy_atom_ang": 4.1, "binding_energy_eV": {"r²SCAN": 290.99, "HSE06": 291.0, "PBEsol": 290.97}, "shifts": [{"from": "free Hf(NMe2)4's C bonded to 3 H and N (the mean of 8 such atoms, at 290.92 eV in r²SCAN, which lie from 290.85 to 290.98)", "eV": {"r²SCAN": 0.07, "HSE06": 0.06, "PBEsol": 0.08}, "initial-state_part_in_r²SCAN_eV": 0.95, "final-state_part_in_r²SCAN_eV": -0.88}], "in_r²SCAN": {"bader_charge_without_and_with_the_hole_e": [0.44, -0.74], "species'_gain_of_bader_electrons_with_the_hole": 0.21, "range_of_the_like_atoms'_initial-state_shifts_from_this_one_eV": [-0.33, 0.22], "correction_for_the_hole's_images_already_included_eV": 2.97}}, {"line": "N 1s", "atom": "N4", "which_is": "N in C6H18HfN3, bonded to 2 C and Hf, and to Hf of the surface", "atoms_like_it_with_itself": 2, "bond_lengths_ang": {"C": [1.46, 1.47], "Hf": [2.19], "surface Hf": [2.32]}, "height_over_the_clean_face's_outermost_heavy_atom_ang": 1.3, "binding_energy_eV": {"r²SCAN": 403.27, "HSE06": 403.36, "PBEsol": 403.43}, "shifts": [{"from": "free Hf(NMe2)4's N bonded to 2 C and Hf", "eV": {"r²SCAN": 0.31, "HSE06": 0.35, "PBEsol": 0.3}, "initial-state_part_in_r²SCAN_eV": 1.3, "final-state_part_in_r²SCAN_eV": -0.99}], "in_r²SCAN": {"bader_charge_without_and_with_the_hole_e": [-1.33, -1.23], "species'_gain_of_bader_electrons_with_the_hole": 0.23, "range_of_the_like_atoms'_initial-state_shifts_from_this_one_eV": [0.0, 0.34], "correction_for_the_hole's_images_already_included_eV": 2.6}}, {"line": "N 1s", "atom": "N5", "which_is": "N in C6H18HfN3, bonded to 2 C and Hf", "atoms_like_it_with_itself": 1, "bond_lengths_ang": {"C": [1.45, 1.45], "Hf": [2.03]}, "height_over_the_clean_face's_outermost_heavy_atom_ang": 2.8, "binding_energy_eV": {"r²SCAN": 402.97, "HSE06": 402.99, "PBEsol": 403.15}, "shifts": [{"from": "free Hf(NMe2)4's N bonded to 2 C and Hf", "eV": {"r²SCAN": 0.01, "HSE06": -0.01, "PBEsol": 0.02}, "initial-state_part_in_r²SCAN_eV": 0.99, "final-state_part_in_r²SCAN_eV": -0.98}], "in_r²SCAN": {"bader_charge_without_and_with_the_hole_e": [-1.3, -1.2], "species'_gain_of_bader_electrons_with_the_hole": 0.23, "correction_for_the_hole's_images_already_included_eV": 2.78}}, {"line": "C 1s", "atom": "C6", "which_is": "C in C2H6N, bonded to 3 H and N", "atoms_like_it_with_itself": 2, "bond_lengths_ang": {"H": [1.09, 1.1, 1.1], "N": [1.45]}, "height_over_the_clean_face's_outermost_heavy_atom_ang": 2.1, "binding_energy_eV": {"r²SCAN": 289.88, "HSE06": 289.87, "PBEsol": 289.9}, "shifts": [{"from": "free Hf(NMe2)4's C bonded to 3 H and N (the mean of 8 such atoms, at 290.92 eV in r²SCAN, which lie from 290.85 to 290.98)", "eV": {"r²SCAN": -1.04, "HSE06": -1.07, "PBEsol": -0.99}, "initial-state_part_in_r²SCAN_eV": 0.05, "final-state_part_in_r²SCAN_eV": -1.09}], "in_r²SCAN": {"bader_charge_without_and_with_the_hole_e": [0.45, -0.75], "species'_gain_of_bader_electrons_with_the_hole": 0.2, "range_of_the_like_atoms'_initial-state_shifts_from_this_one_eV": [0.0, 0.31], "correction_for_the_hole's_images_already_included_eV": 2.67}}, {"line": "O 1s", "atom": "O7", "which_is": "surface O bonded to 3 Hf, and to Hf of the species", "atoms_like_it_with_itself": 2, "bond_lengths_ang": {"Hf": [2.22, 2.26, 2.36], "species Hf": [2.28]}, "height_over_the_clean_face's_outermost_heavy_atom_ang": -0.5, "binding_energy_eV": {"r²SCAN": 535.49, "HSE06": 535.49, "PBEsol": 535.64}, "shifts": [{"from": "the substrate's own line", "eV": {"r²SCAN": 0.0, "HSE06": 0.0, "PBEsol": -0.01}, "initial-state_part_in_r²SCAN_eV": 0.09, "final-state_part_in_r²SCAN_eV": -0.09}], "in_r²SCAN": {"bader_charge_without_and_with_the_hole_e": [-1.37, -0.83], "range_of_the_like_atoms'_initial-state_shifts_from_this_one_eV": [0.0, 0.12], "correction_for_the_hole's_images_already_included_eV": 2.45}}, {"line": "Hf 4f7/2", "atom": "Hf8", "which_is": "surface Hf bonded to 6 O, and to N of the species", "atoms_like_it_with_itself": 3, "bond_lengths_ang": {"O": [2.03, 2.1, 2.11, 2.16, 2.2, 2.36], "species N": [2.32]}, "height_over_the_clean_face's_outermost_heavy_atom_ang": -0.9, "binding_energy_eV": {"r²SCAN": 21.53, "HSE06": 21.52, "PBEsol": 21.2}, "shifts": [{"from": "the substrate's own line", "eV": {"r²SCAN": -0.04, "HSE06": -0.02, "PBEsol": -0.04}, "initial-state_part_in_r²SCAN_eV": -0.02, "final-state_part_in_r²SCAN_eV": -0.02}], "in_r²SCAN": {"bader_charge_without_and_with_the_hole_e": [2.61, 2.72], "range_of_the_like_atoms'_initial-state_shifts_from_this_one_eV": [-0.23, 0.04], "correction_for_the_hole's_images_already_included_eV": 2.43}}, {"line": "O 1s", "atom": "O9", "which_is": "surface O bonded to 2 Hf, and to Hf of the species", "atoms_like_it_with_itself": 1, "bond_lengths_ang": {"Hf": [2.06, 2.2], "species Hf": [1.97]}, "height_over_the_clean_face's_outermost_heavy_atom_ang": 0.0, "binding_energy_eV": {"r²SCAN": 535.32, "HSE06": 535.32, "PBEsol": 535.5}, "shifts": [{"from": "the substrate's own line", "eV": {"r²SCAN": -0.17, "HSE06": -0.17, "PBEsol": -0.15}, "initial-state_part_in_r²SCAN_eV": -0.29, "final-state_part_in_r²SCAN_eV": 0.12}], "in_r²SCAN": {"bader_charge_without_and_with_the_hole_e": [-1.26, -0.77], "correction_for_the_hole's_images_already_included_eV": 2.49}}], "agreement_of_the_functionals": {"shifts_whose_sign_they_agree_on": 6, "shifts_whose_sign_they_disagree_on": 0, "other_shifts_within_0.1_eV_of_zero_in_one_or_more": 4, "their_mean_span": "0.04 eV, or 10% of the shifts' mean size"}, "clean_face's_top_atoms'_binding_energies_in_r²SCAN_eV": ["O bonded to 2 Hf, 0.0 Å deep: 534.35", "Hf bonded to 6 O, 1.4 Å deep: 21.67", "O bonded to 3 Hf, 0.5 Å deep: 535.17", "Hf bonded to 7 O, 1.4 Å deep: 21.33", "O bonded to 4 Hf, 2.2 Å deep: 535.37", "O bonded to 3 Hf, 1.0 Å deep: 535.04", "O bonded to 3 Hf, 2.5 Å deep: 535.28"], "structure": {"about": "In Å, with z along the outward normal. The atoms with lines are numbered, and the rest of the species and the slab's nearest atoms follow.", "cell_ang": [[11.87, 0.0, 0.0], [-4.945, 11.033, 0.0], [0.0, 0.0, 24.0]], "atoms": ["Hf1 0.00 0.00 0.00", "N2 5.36 1.84 0.17", "C3 0.49 -0.52 3.03", "N4 -1.05 -1.92 0.19", "N5 1.02 -0.08 1.75", "C6 5.62 2.99 1.02", "O7 -1.64 0.13 -1.58", "Hf8 -0.63 2.23 -1.99", "O9 1.11 1.22 -1.08", "C 5.64 0.64 0.93", "H 5.23 -0.25 0.45", "H 6.73 0.47 1.06", "H 5.21 0.70 1.94", "H 6.68 3.04 1.33", "H 5.02 2.94 1.94", "H 5.39 3.92 0.51", "C -0.33 -3.04 0.80", "C -2.38 -1.82 0.80", "H -0.82 -4.00 0.58", "H 0.69 -3.10 0.42", "H -0.29 -2.94 1.89", "H -2.98 -1.05 0.32", "H -2.32 -1.58 1.88", "H -2.93 -2.76 0.69", "C 2.37 0.44 1.90", "H 2.77 0.78 0.94", "H 3.04 -0.33 2.30", "H 2.39 1.29 2.60", "H -0.54 -0.86 2.94", "H 1.08 -1.34 3.46", "H 0.51 0.30 3.77", "C -0.29 2.89 1.07", "N -1.04 1.92 0.27", "C -2.45 2.00 0.66", "H 0.77 2.87 0.80", "H -0.68 3.90 0.91", "H -0.37 2.66 2.14", "H -3.07 1.29 0.11", "H -2.59 1.77 1.73", "H -2.86 3.01 0.48", "O 0.70 3.75 -2.02", "Hf 2.13 0.33 -2.64", "Hf 5.11 1.83 -1.89", "O 0.36 1.21 -3.53", "O -2.36 2.15 -3.20", "O -1.73 4.05 -1.59", "Hf -1.24 -1.98 -2.12", "Hf -3.64 0.59 -2.52", "O -7.40 3.96 -1.63", "O 0.88 -1.27 -1.80", "O 3.88 0.14 -1.58", "O -2.44 -3.55 -1.58", "O -3.19 -1.43 -2.97", "O -4.65 4.89 -1.12", "O -5.50 0.03 -2.00", "O 0.03 -3.64 -2.17", "Hf -6.81 -1.62 -1.99", "O 3.06 2.25 -2.95", "Hf -6.21 5.70 -2.04", "O -5.31 -2.51 -1.09", "O -4.72 2.37 -2.29", "Hf 1.94 -3.09 -2.53", "Hf -3.60 4.06 -2.55", "Hf -0.52 5.55 -2.28"]}, "run_times": ["the ground state of a slab in VASP, in PBEsol and then r²SCAN and then HSE06, with its answer to a field (145 atoms): 5,945 s on 16 vCPUs (AMD EPYC).", "a core hole of a slab in VASP, in PBEsol and then r²SCAN and then HSE06, 9 runs (145 atoms): 1,807 to 3,330 s each on 16 vCPUs (AMD EPYC, Intel Xeon)."]}